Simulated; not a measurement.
{"formula": "HoAsS", "space_group": "Pnma", "property": "orbital make-up of the electronic states", "method": {"name": "r²SCAN, with Löwdin's projections of the states", "program": "our DFT code", "known_error": "In our tests on 61 crystals, our DFT code and VASP agreed within 0.05 eV on a centre and 1 point on a share nine times in ten, but another choice of orbitals often changes a share by 10 to 60% of itself, and typically moves a centre by 0.1 eV, or by 0.3 for an early metal's d and 0.7 for a metal's p."}, "notes": ["Our DFT code projects the states on free atoms' orbitals, made orthogonal by Löwdin's method, and our own script averages over energy, so counts and shares are approximate.", "A shell's centre is the mean energy of the middle 80% of its filled states, over all its element's atoms, and its marks are the means around their 10% and 90% points. Its count includes its share of the bonds, so a formally empty shell has one too.", "Energies are from the Fermi level, and states are counted down to −17 eV. A shell may have gaps between its marks, so its centre is a mean and needn't be a level. Weight in a distant band can pull a mark far out, and the centre too.", "Densities of states are of both spins, and are converged to about 5%, except beside narrow peaks and in dips. Those at the Fermi level are averaged over about 0.1 eV, so beside a steep edge they take in its tail.", "The rest of the states lies in shells that aren't named, such as most elements' outer s, or in no orbital, as between the atoms. Most metals' empty p shells aren't projected on, so their neighbours' counts and shares take in part of that weight.", "The d shell of Ho is wide enough to take in part of the neighbours' states, so its weight in the filled states and at the Fermi level can be too high.", "The remaining notes are on the crystal's structure and ground state.", "Ho is calculated as trivalent, with its 4f electrons held in the core, so their moment and levels are left out. Its PAW file is pslibrary's, regenerated with an added f projector that was set by agreement with VASP."], "caution": "The crystal's structure or ground state is in some doubt; see the notes after the results.", "structure": {"cell": {"a": 16.877, "b": 3.792, "c": 3.822}, "sites": [["Ho", "4c", 0.1456, 0.25, 0.2359], ["As", "4c", 0.0011, 0.25, 0.72], ["S", "4c", 0.3128, 0.25, 0.2382]], "relaxed_in": "r²SCAN", "starting_structure": "a calculated one from the Open Quantum Materials Database"}, "values": {"filled_shells": {"Ho 5d": {"electrons_per_atom": 2.0, "centre_eV": null, "lower_mark_eV": null, "upper_mark_eV": -1.4}, "As 4s": {"electrons_per_atom": 1.7, "centre_eV": -10.95, "lower_mark_eV": -13.8, "upper_mark_eV": -5.0}, "As 4p": {"electrons_per_atom": 3.4, "centre_eV": null, "lower_mark_eV": null, "upper_mark_eV": -1.1}, "S 3p": {"electrons_per_atom": 4.7, "centre_eV": -3.36, "lower_mark_eV": -5.0, "upper_mark_eV": -1.8}}, "states_at_the_fermi_level_per_eV_per_atom": 0.007, "mean_states_per_eV_per_atom_in_ranges_from_the_fermi_level": {"−1.5 to 0 eV": 0.25, "−0.3 to 0 eV": 0.004, "0 to 0.3 eV": 0.024, "0 to 1.5 eV": 0.13}, "shares_at_the_fermi_level_percent": {"As 4p": 73, "Ho 5d": 12, "As 4s": 8, "S 3p": 4, "the rest": 3}, "states_at_the_fermi_level_per_eV_per_atom_of_its_element": {"Ho 5d": 0.003, "As 4s": 0.002, "As 4p": 0.016, "S 3p": 0.001}}, "ground_state": {"method": "r²SCAN", "program": "our DFT code", "energy_above_hull_meV_per_atom": 0, "magnetic_order_without_4f_moments": "none"}, "notes_on_the_results": {"notes": ["Part of Ho 5d lies far down, among the s bands, which pull its lower mark down to −12.4 eV, and can pull its centre too, which comes out at −4.28 eV, so neither is given as a value.", "Part of As 4p lies far down, among the s bands, which pull its lower mark down to −8.3 eV, and can pull its centre too, which comes out at −3.44 eV, so neither is given as a value.", "Within 1.5 eV of the Fermi level the density of states, per eV and atom and averaged over about 0.1 eV, is highest (0.52) at the lower end of that range. Within 1.5 eV of the Fermi level it is lowest (0.003) at −0.05 eV.", "The remaining notes are on the crystal's structure and ground state.", "The ground state's bands, in r²SCAN, touch or overlap only slightly, and that functional can close a real gap."]}, "run_times": {"this_property": ["Our DFT code, r²SCAN single point with density of states (12 atoms, 192 k-points, 1,156-point k-mesh for the density of states): 33 s on 16 vCPUs (AMD EPYC)."]}}